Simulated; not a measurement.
{"series": "Substitutional Hf at the 90° Shockley partial (single period) in diamond-cubic elements", "what_changes": "the host", "about": "These values are gathered from the members' own records, and the series may have further members that aren't given here. A pair of members is compared in the methods that have both. The methods disagree on it if two put it in opposite orders, each by more than any stated margin, and it's otherwise too close to tell if one is within that margin. Signs are counted likewise. A percentage is null where the mean size is within the margin. Agreement between methods doesn't show that they're right.", "quantities": [{"quantity": "the binding energy at the best place found, with the Fermi level at mid-gap unless a note says otherwise, in eV (positive for attraction)", "methods_and_checks": ["Plane-wave PAW DFT, on periodic arrays of dislocations 1 to 4 nm apart. r²SCAN relaxed the structures, and the other methods are single points. This kind of calculation missed its small check against measurements. In Si, r²SCAN binds neutral O 44% and neutral B 90% more strongly than measured, and neutral Au 53% more weakly, though measurements average over sites. A weaker check of sites, mostly against images of nitride alloys, passed with 9 of 10: in eight cases in GaN, AlN and diamond (four from one experiment) r²SCAN puts the solute on the observed side of the core, as its size alone would, and in GaN it picks the dislocation that gathers more Al, but not the one that gathers more Mg. Binding energies in other hosts, and the charge levels, are unchecked."], "members": [{"member": "Si", "r²SCAN": 1.77, "HSE06": 1.79, "dielectric-dependent r²SCAN hybrid": 1.73}, {"member": "Ge", "note": "Its charge is −2 at the core and 0 in the perfect crystal. Its record lists doubts.", "r²SCAN": 1.91, "HSE06": 2.02, "dielectric-dependent r²SCAN hybrid": 1.9}], "agreement": {"margin": 0.03, "all methods": {"on_each_member's_sign": {"agree": 2, "disagree": 0}, "on_each_pair's_order": {"agree": 1, "disagree": 0}}, "HSE06 against r²SCAN": {"on_each_member's_sign": {"agree": 2, "disagree": 0}, "on_each_pair's_order": {"agree": 1, "disagree": 0}, "mean_difference": 0.065, "mean_absolute_difference_as_percent_of_the_mean_size": 3.5, "mean_absolute_difference_in_changes_between_members_as_percent_of_their_mean_size": 64.3}, "dielectric-dependent r²SCAN hybrid against r²SCAN": {"on_each_member's_sign": {"agree": 2, "disagree": 0}, "on_each_pair's_order": {"agree": 1, "disagree": 0}, "mean_difference": -0.025, "mean_absolute_difference_as_percent_of_the_mean_size": 1.4, "mean_absolute_difference_in_changes_between_members_as_percent_of_their_mean_size": 21.4}}}]}